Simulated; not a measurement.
{"formula": "MgWO4", "space_group": "P2/c", "property": "the elastic constants, and the bulk, shear and Young's moduli", "method": {"name": "small strains, starting from the crystal as relaxed in PBEsol", "program": "our DFT code", "run_in": "PBEsol", "as_run": ["Our DFT code strained the relaxed crystal, in PBEsol."], "in_general": "The cell is strained slightly along each independent direction, its atoms are relaxed, and the elastic constants are read from the stresses, in the ground state's own method and magnetic order. The moduli are Hill's means for a dense polycrystal at 0 K. They say how a perfect crystal gives at first, and nothing of when it yields or breaks. Our DFT code, VASP or ABINIT gives the forces and stresses, and our own scripts fit the constants to them. Outside our DFT code they also relax the atoms, and they correct VASP's stress for its cutoff."}, "notes": ["Our DFT code strained the relaxed crystal, in PBEsol."], "values": {"bulk_modulus_in_GPa": 143, "shear_modulus_in_GPa": 65, "Young's_modulus_in_GPa": 169}, "structure": {"cell": {"a": 4.692, "b": 5.684, "c": 4.921, "beta": 90.56}, "sites": [["Mg", "2e", 0, 0.1716, 0.25], ["W", "2f", 0.5, 0.6815, 0.25], ["O", "4g", 0.2424, 0.1228, 0.6004], ["O", "4g", 0.2845, 0.3934, 0.0642]], "relaxed_in": "PBEsol", "starting_structure": "a measured one from the Crystallography Open Database"}, "notes_on_the_results": {"notes": ["Elastic constants in GPa (atoms relaxed under strains of about 1%, x along a and y in the plane of a and b): C₁₁ = 218, C₁₂ = 99.9, C₁₃ = 99.7, C₂₂ = 218, C₂₃ = 90.7, C₃₃ = 280, C₄₄ = 74.0, C₅₅ = 86.3, C₆₆ = 44.4, C₁₅ = 11.1, C₂₅ = −4.4, C₃₅ = 25.5, C₄₆ = −20.5.", "A polycrystal, by Hill's mean: bulk modulus 143 GPa, shear modulus 64.7 GPa, Young's modulus 169 GPa, Poisson's ratio 0.30."]}, "run_times": {"this_calculation": ["Our DFT code, PBEsol relaxation in a fixed cell for the elastic constants, 5 runs (12 atoms, 150 k-points): from 10 s (1 step) to 72 s (6 steps) on 4 vCPUs, summing to 4.7 min.", "Our DFT code, PBEsol relaxation in a fixed cell for the elastic constants, 4 runs (12 atoms, 150 k-points): from 10 s (7 steps) to 46 s (8 steps) on 16 vCPUs, summing to 84 s.", "Together these used 41 vCPU-minutes."]}}